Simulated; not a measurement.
{"formula": "YVO4", "space_group": "I4_1/amd", "property": "effective masses", "method": {"name": "r²SCAN without spin–orbit coupling or phonons, as the bare bands' conductivity masses, averaged over each edge's carriers at 300 K", "program": "The DFT code and BoltzTraP2 26.3.1"}, "notes": ["A carrier's mass is the harmonic mean over directions.", "The distance to the next band is the least at one k-point, among the states within 0.1 eV of the edge.", "The remaining notes are on the crystal's structure and ground state.", "In our tests on thirteen oxides of pentavalent V, the gap in r²SCAN was from 13% narrower than the measured one to 30% wider, and more often wider."], "caution": "Some of these results are doubtful; see the notes after them.", "structure": {"origin_choice": 2, "cell": {"a": 7.129, "c": 6.284}, "sites": [["Y", "4a", 0, 0.75, 0.125], ["V", "4b", 0, 0.25, 0.375], ["O", "16h", 0, 0.066, 0.2014]], "relaxed_in": "r²SCAN", "starting_structure": "a measured one from the Crystallography Open Database"}, "values": {"electron_mass_mₑ": 1.2, "electron_masses_by_direction_mₑ": {"in the ab plane": 1.4, "along c": 1.0}, "electron_density_of_states_mass_mₑ": 1.2, "effective_density_of_conduction_states_at_300_K_per_cm3": 3.4e+19, "conduction_bottom_at": "Γ", "distance_to_the_next_conduction_band_eV": 0.62, "hole_mass_mₑ": 4.1, "hole_masses_by_direction_mₑ": {"in the ab plane": 3.5, "along c": 7.0}, "hole_density_of_states_mass_mₑ": 6.0, "effective_density_of_valence_states_at_300_K_per_cm3": 3.7e+20, "valence_top_at": "Γ", "distance_to_the_next_valence_band_eV": 0.08}, "ground_state": {"method": "r²SCAN", "program": "dft", "energy_above_hull_meV_per_atom": 0, "magnetic_order": "none"}, "notes_on_the_results": {"notes": ["The remaining notes are on the crystal's structure and ground state.", "Only estimates put some other structures of this formula higher, so one may still be lower. They rest on stored DFT results in the DFT code's r²SCAN and the DFT code's r²SCAN+rVV10, shifted by a fit to the scale of the DFT code's r²SCAN. Only the shift depends on structures that a learned potential relaxed."], "on_the_method": {"known_error": "We have no test on bands as narrow as its holes', whose masses depend strongly on the functional, and whose real carriers often hop as small polarons, while in our tests the electrons' masses of 12 semiconductors were 8% off HSE06's."}}, "run_times": {"this_property": ["r²SCAN single point with band energies, 2 runs (12 atoms, 4×4×4 k-mesh): 3 s (bands at 1 k-point) and 4 s (bands at 40 k-points) on 4 vCPUs (AMD EPYC).", "r²SCAN single point with band energies, 4 runs (12 atoms, 4×4×4 k-mesh): from 5 s (bands at 320 k-points) to 10 s (bands at 185 k-points) on 16 vCPUs (AMD EPYC), summing to 31 s.", "BoltzTraP2, band interpolation and Boltzmann transport (12 atoms, 7 bands, 403 irreducible k-points): 9 s on 4 vCPUs (AMD EPYC).", "Together these used 9.3 vCPU-minutes."]}}